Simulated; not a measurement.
{"formula": "VNi4Ir", "space_group": "C2/m", "property": "Bader charges", "method": {"name": "r²SCAN, with Bader's analysis of the density", "program": "our DFT code", "known_error": "In our tests on over 100 crystals, our DFT code's and VASP's mean charges of an element differed by 0.01 e in the median, and by about 0.3 e at most, in perchlorates, where our DFT code's match a calculation with all the electrons."}, "notes": ["Sites are numbered by element in the order of the structure's list, and are given only where an element's atoms differ by 0.05 e or more.", "A Bader charge is not an oxidation state: in a salt it's usually smaller, and in an alloy it also counts how the atoms share the space.", "Our own script averages the atoms' charges, and gives any maximum of the density on a bond between two like atoms of a non-metal or metalloid to those atoms.", "Electrons between the atoms, as in an electride, count as an atom's unless the density has a maximum there.", "The values leave out spin–orbit coupling."], "caution": "The crystal's structure or ground state is in some doubt; see the notes after the results.", "values": {"mean_charges_e": {"V": 1.19, "Ni": -0.11, "Ir": -0.75}, "charges_of_unlike_sites_e": {"Ni1": -0.18, "Ni2": -0.05}, "mean_basin_volumes_Å3": {"V": 9.1, "Ni": 10.8, "Ir": 16.4}}, "structure": {"cell": {"a": 4.427, "b": 7.523, "c": 4.391, "beta": 110.02}, "sites": [["V", "2a", 0, 0, 0], ["Ni", "4g", 0, 0.3321, 0], ["Ni", "4h", 0, 0.1668, 0.5], ["Ir", "2d", 0, 0.5, 0.5]], "relaxed_in": "r²SCAN", "starting_structure": "a calculated one from the Alexandria database"}, "ground_state": {"method": "r²SCAN", "program": "our DFT code", "energy_above_hull_meV_per_atom": 60, "magnetic_order": "ferrimagnetic", "kind_of_order_is_decided_in_this_method": false}, "notes_on_the_results": {"notes": ["The remaining notes are on the crystal's structure and ground state.", "The magnetic order is undecided, since the lowest states are too close to rank with confidence. DFT often gives a metal weak moments that the real one lacks, so this one's may not be real.", "Spin–orbit coupling takes the ground state's largest spin moment from 0.44 to 0.25 μB."]}, "run_times": {"this_property": ["Our DFT code, r²SCAN single point with Bader charges (6 atoms, 1,452 k-points, spin-polarised): 65 s on 16 vCPUs (AMD EPYC)."]}}